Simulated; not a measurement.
{"material": "amorphous As₂₀Sb₂₀Se₆₀", "nominal_atomic_percent": {"As": 20.0, "Sb": 20.0, "Se": 60.0}, "how_its_cells_were_made": "A learned potential (a NEP) cooled 6 melts of about 100 atoms (starting temperature 1200 K) at 0.7 K/ps, under 0.3 GPa, and another, PET-MAD, annealed them. VASP, in r²SCAN+rVV10 without spin, then relaxed each glass's atoms and volume at 0 K. The melts were cooled under a load, which was chosen to bring six trial glasses near their measured densities. So fast a quench leaves more disorder than a real glass has, and the composition may really crystallise or unmix.", "cell": "Number 4 of 6. One cell's values scatter about the glass's.", "atoms_in_the_cell": {"As": 20, "Sb": 20, "Se": 60}, "structure": {"method": "A learned potential's quench, last relaxed in r²SCAN+rVV10 by our DFT code.", "cubic_cell_side_angstrom": 14.489, "positions_angstrom": {"As": [[10.06, 2.9, 14.27], [1.69, 8.65, 11.85], [13.58, 1.07, 9.19], [3.14, 5.53, 9.54], [6.48, 0.07, 8.24], [1.68, 6.41, 1.93], [0.55, 14.21, 6.06], [4.86, 10.07, 10.41], [12.08, 13.06, 3.32], [8.14, 11.17, 14.37], [4.99, 7.24, 0.45], [0.97, 3.61, 6.91], [1.06, 0.56, 0.17], [7.21, 11.18, 6.95], [4.76, 7.24, 8.57], [12.72, 6.08, 8.4], [12.2, 9.55, 4.48], [5.36, 13.32, 4.95], [12.88, 7.94, 13.02], [5.31, 2.61, 5.34]], "Sb": [[8.61, 8.98, 4.11], [9.89, 9.48, 11.32], [5.26, 6.75, 4.39], [11.19, 12.33, 6.85], [8.63, 4.5, 2.55], [1.13, 4.88, 12.75], [3.73, 2.18, 11.43], [9.59, 5.92, 6.69], [11.39, 3.63, 10.78], [13.62, 6.32, 4.72], [5.33, 13.51, 13.3], [0.02, 12.19, 11.8], [4.09, 10.29, 3.82], [2.98, 13.49, 9.55], [11.53, 0.0, 12.21], [12.63, 1.83, 1.49], [8.65, 7.48, 14.34], [6.51, 3.92, 8.25], [3.92, 0.43, 2.31], [0.98, 11.36, 2.13]], "Se": [[4.97, 4.42, 10.8], [6.01, 13.76, 1.31], [0.14, 5.04, 0.63], [12.52, 13.01, 10.3], [6.04, 1.21, 12.12], [13.16, 13.1, 13.81], [14.17, 8.59, 3.46], [0.25, 3.33, 9.18], [11.74, 4.42, 6.96], [6.94, 9.33, 13.36], [7.75, 12.78, 12.64], [1.29, 5.09, 3.9], [10.41, 13.77, 4.87], [1.49, 14.38, 11.52], [11.31, 10.85, 2.61], [11.13, 1.47, 9.34], [2.99, 9.83, 1.5], [10.92, 14.32, 1.62], [10.36, 10.6, 13.63], [1.02, 12.8, 8.02], [13.05, 0.81, 6.85], [3.6, 1.44, 8.91], [11.03, 7.74, 7.92], [6.13, 8.29, 2.41], [13.04, 2.22, 12.26], [8.05, 2.44, 0.94], [3.37, 9.21, 8.7], [3.17, 4.64, 7.28], [4.62, 12.28, 6.9], [10.5, 5.1, 0.8], [6.04, 7.96, 10.49], [6.72, 5.72, 14.2], [6.99, 8.03, 5.95], [2.97, 6.74, 12.6], [13.31, 11.26, 5.8], [3.19, 8.16, 5.02], [7.37, 12.01, 4.7], [0.4, 9.04, 13.85], [8.28, 12.95, 8.29], [2.24, 12.96, 0.44], [12.3, 3.09, 3.75], [10.01, 3.06, 4.3], [10.21, 7.05, 3.8], [9.58, 10.18, 6.48], [7.9, 1.87, 8.97], [2.07, 1.55, 5.99], [13.81, 6.26, 11.52], [12.49, 9.34, 11.09], [7.2, 4.07, 5.55], [3.11, 1.89, 0.31], [8.33, 5.48, 9.09], [9.16, 3.32, 12.09], [3.41, 10.26, 12.36], [9.77, 6.99, 12.06], [3.87, 5.39, 1.56], [5.53, 2.46, 3.0], [6.81, 0.65, 5.83], [2.1, 11.9, 4.38], [0.27, 0.73, 2.47], [0.1, 6.89, 7.08]]}}, "density": {"method": "The volume that VASP's r²SCAN+rVV10 gave after the learned potential's quench.", "known_error": "It was about 4% under the measured density in 32 chalcogenide glasses and films.", "g_per_cm3": 4.73}, "thermal_conductivity": {"method": "Calculated by the harmonic theory of Allen and Feldman, in r²SCAN+rVV10 without spin, by our plane-wave PAW DFT code. That relaxed the cell's atoms again at its volume, to 0.003 eV/Å, and found its force constants by perturbation theory, at 300 eV and Γ. They were interpolated to 4×4×4 wavevectors, with the long-ranged forces of the Born charges. A mode's diffusivity sums its couplings to the others by the heat flux, and we gave that sum's delta function a Gaussian's standard deviation of 0.34 meV, which is four spacings of the lower half of the modes. The modes have Bose–Einstein statistics, and the structure is frozen at every temperature. Anharmonicity, the long free paths of sound waves, any electrons' heat and a film's interfaces are left out.", "known_error": "It usually reads low, and it failed its check on changes. For about 35 chalcogenide glasses and films at room temperature, it gave a median of about 0.75 of the measured value, and 0.6 to 1.15 for eight in ten. Most bulk selenides read about 0.7, as did Ge₂Sb₂Te₅, the best-measured film, while one laboratory's films and two Te-rich glasses mostly read high. It followed the changes among bulk Ge–Ga–Se glasses, but among like tellurides it did worse than assuming none. Other temperatures are unchecked, and many such glasses soften or crystallise below 600 K.", "at_300_k_w_per_m_k": 0.146, "along_x_y_and_z_at_300_k_w_per_m_k": [0.156, 0.144, 0.138], "by_temperature_w_per_m_k": {"100 K": 0.132, "150 K": 0.14, "200 K": 0.143, "250 K": 0.145, "300 K": 0.146, "400 K": 0.147, "500 K": 0.147, "600 K": 0.148}}, "dielectric_response": {"method": "Perturbation theory in r²SCAN+rVV10 by our DFT code, on one shifted k-point, with the ions' part from the harmonic modes at Γ. One soft mode can dominate that part in a cell.", "known_error": "These weren't checked against measurements, and defect levels in a quenched cell's gap can inflate them. In 99 chalcogenide cells the electronic constant was a median 6% above that of a method in VASP, and the static one 9%.", "electronic_dielectric_constant": 8.74, "static_dielectric_constant": 16.1, "mean_born_charges_e": {"As": 1.87, "Sb": 2.74, "Se": -1.54}}, "run_times": ["r²SCAN+rVV10 relaxation, perturbation theory with a field and Allen–Feldman sums in our DFT code (100 atoms): 1,081 s on 16 vCPUs (AMD EPYC)."]}